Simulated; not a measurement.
{"formula": "YAlGe", "space_group": "Cmcm", "property": "electric field gradients and quadrupole couplings", "method": {"name": "r²SCAN", "program": "dft", "known_error": "In our tests on 74 crystals, 83 quadrupole couplings of various elements lay typically 10% from the measured ones, and within 25% four times in five, though small ones can be far off."}, "notes": ["The gradients are for atoms at rest. Vzz is the tensor's principal value of largest size. A coupling is the size of eQVzz/h, for the isotope's tabulated quadrupole moment Q (Stone, IAEA, INDC(NDS)-0833, 2021)."], "caution": "Some of these results are doubtful; see the notes after them.", "structure": {"cell": {"a": 4.037, "b": 10.475, "c": 5.753}, "sites": [["Y", "4c", 0, 0.3105, 0.25], ["Al", "4a", 0, 0, 0], ["Ge", "4c", 0, 0.6055, 0.25]], "relaxed_in": "r²SCAN", "starting_structure": "a measured one from the Crystallography Open Database"}, "values": {"sites": {"Y": {"Vzz_1e21_V_per_m2": 1.07, "asymmetry": 0.23}, "Al": {"Vzz_1e21_V_per_m2": -2.12, "asymmetry": 0.29, "Vzz_axis": "at 83° to its shortest bond (to Ge)", "isotope": "27Al", "quadrupole_coupling_size_MHz": 7.5, "highest_NQR_line_MHz": 2.22}, "Ge": {"Vzz_1e21_V_per_m2": 6.31, "asymmetry": 0.48, "isotope": "73Ge", "quadrupole_coupling_size_MHz": 29.9, "highest_NQR_line_MHz": 4.89}}}, "ground_state": {"method": "r²SCAN", "program": "dft", "energy_above_hull_meV_per_atom": 0, "magnetic_order": "none"}, "notes_on_the_results": {"notes": ["By Löwdin's projections, Al's p orbital along the axis of Vzz holds 0.88 electrons, and the two across it 0.62 each on average. These counts move charge from anions to cations, so they compare only between sites with like neighbours, and to about 0.03 electron. They can explain a change of tens of percent in a gradient, but no smaller one.", "At Y and Ge, a coarser mesh of k-points may change the gradient by up to a quarter, or by 0.04 × 10²¹ V/m² where it is small.", "The remaining notes are on the crystal's structure and ground state.", "Learned potentials relaxed some other structures of this formula and put them higher, and DFT didn't calculate them, so one may still be lower."]}, "run_times": {"this_property": ["r²SCAN single point with electric field gradients (6 atoms, 3,300 k-points): 18 s on 16 vCPUs (AMD EPYC).", "r²SCAN single point with electric field gradients (6 atoms, 1,536 k-points): 23 s on 4 vCPUs (Intel Xeon).", "r²SCAN single point (6 atoms, 756 k-points): 8 s on 4 vCPUs (AMD EPYC).", "Together these used 6.9 vCPU-minutes."]}}